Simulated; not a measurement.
{"property": "capture of carriers at a defect's level", "host": "α-Al₂O₃", "formula": "Al2O3", "space_group": "R-3c", "defect": "Cl on a site of O next to N on a site of O", "symbol": "Cl_O–N_O", "level": "(+1/0)", "series": ["Capture at the levels of Cl_O–N_O in α-Al₂O₃", "Capture at the (+1/0) level of Cl_O in α-Al₂O₃, alone and with a neighbouring defect", "Capture at the (+1/0) level of N_O in α-Al₂O₃, alone and with a neighbouring defect"], "method": "Every value is calculated by DFT, and not measured, in our plane-wave PAW DFT code. Each is under its method's name: the screened hybrid HSE06; DD-r²SCAN, which is r²SCAN with a share of 1/ε∞ = 0.322 of unscreened exact exchange; the middle-range hybrid HISS; or plain r²SCAN, whose gap is too narrow. The cell has 190 sites, on r²SCAN's lattice, with one mean-value k-point and smooth cutoffs centred on 510 eV (HSE06 and HISS) and 540 eV (DD-r²SCAN and r²SCAN). Each charge's start came from a search of many sites, shapes and spins in r²SCAN and HSE06, on an earlier build. HSE06 relaxed those starts. To find two states that a downhill path joins, one charge's structure is then given the other charge and relaxed. Each method relaxed both states at those spins, and followed each along the line through the minima, with closed shells kept unpolarised. Lower electronic states were searched for at both minima's structures, and not at the other points. The points take a looser SCF tolerance than the default, which moved a test's energy by under 0.2 meV. Where the carrier leaves its orbital on the defect, the difference of the two curves is extended as a straight line. Levels have Kumagai and Oba's correction (Phys. Rev. B 89, 195205), and count from that method's own band edges. The ions beyond the cell are added, as a second vibration that a point charge displaces, to the relaxation energies, Huang–Rhys factors, light, barriers and cross-sections. Cross-sections follow Alkauskas, Yan and Van de Walle (Phys. Rev. B 90, 075202), on each method's anharmonic curves. All take HSE06's electron–phonon coupling with the bands within 26 meV of the edge, uncorrected for the cell's charge, and a point charge's Sommerfeld factor at HSE06's harmonic mean mass. That analysis is by our own code. There is no spin–orbit coupling, dispersion term, vibrational entropy or narrowing of the gap by vibrations.", "lab_check": {"result": "This kind missed most of the marks that were set before it was compared with measurements. Only its levels passed. The figures are HSE06's, mostly for Si, Ge and GaN, and no gate oxide or silicon nitride was checked.", "levels": "Passed in HSE06 and DD-r²SCAN, and missed in the other two. 55 of 57 were found, and missed by 0.13 eV on average (10% of the gap), and by up to 0.67. DD-r²SCAN's missed by 0.13, HISS's by 0.18 and r²SCAN's by 0.28. Differences within a host missed by 0.14 eV, which is 90% of their mean size, though those over 0.2 eV had the right sign in 93% of pairs. The only three in oxides (Ga₂O₃ and ZnO) were all about 0.4 eV too shallow (34 to 71% of their depth). HSE06's gaps of GaN and AlN are 8% too narrow, and the other hybrids' 5 to 16% too wide. Oxides' gaps may be further off.", "relaxation_energies": "Missed. 20 were too large by 0.17 eV on average (53% of the measured mean), as an offset and not a factor, and the other hybrids' were larger still. In GaN about 0.07 eV of that comes from how the measured ones are defined. Changes within a host were good to 28%, and those over 0.1 eV had the right sign in 96% of pairs. Ten phonon energies were 37% too low, largely as they leave out the ions beyond the cell.", "light": "Missed. All 16 energies were too low, by 0.45 eV on average (17%; DD-r²SCAN's missed by 12% and HISS's by 11%) and by up to 1.3 in ZnO, though changes over 0.2 eV within a host all had the right sign. Ten widths in GaN were within 11% on average, but their order was unreliable.", "cross_sections": "Missed badly. 30 of 44 got a value. The 16 that release under three times their relaxation energy were off by a median factor of 10, and by up to 10⁵. The other 14 were off by a median factor of about 6,000, and by up to 10¹⁰ or more, nearly all too low, as were all 7 at attractive centres.", "barriers": "Missed. The cross-sections' own had a value for only 11, which missed by 0.02 eV on average, or as much as their size. Of the 16 classical barriers on the curves, 8 were under 0.1 eV, and the rest were 0.12 to 2.3 eV. So a high barrier or a small cross-section here doesn't show that the real capture is slow."}, "known_error": "A random sample, of 69 levels of 25 defects, was repeated in HSE06 in a cell about twice as large, at one k-point. In gaps over 2 eV the levels moved by 0.3% of the gap on average, the relaxation energies by 1.5% of their mean and the barriers by 5% of theirs. In narrower gaps those were 1.3%, 7% and 27%, the last mostly in a few cases. Cross-sections typically moved under twofold, but at worst by over 10⁵ (in Ge). By the later, fuller set of those repeats, about one in nine distances between the minima, and one in seven Huang–Rhys factors, moved by 10% or more. Searching 26 crossings in all coordinates changed their barriers by about 20% of their mean, and lowered 5 by over 0.1 eV. In a small cell, VASP's HSE06 repeated 172 sums of the two relaxation energies to 0.3% of their mean in the wider gaps, and to 0.5% in the narrower. In one more it ended in another electronic state, and was 55% higher. A barrier that rests on an extended curve is rough. Searching 61 defects again, with three times the random moves, found a lower state at 7 of their 183 stable charges (4%).", "definitions": "Q is the mass-weighted distance along the straight line from the higher charge's minimum (x = 0) to the lower's (x = 1). A charge's relaxation energy is its energy at the other's structure above its own minimum. Its phonon energy is from the cell's curvature along Q about that minimum, and its Huang–Rhys factor counts the phonons in its relaxation. A barrier on the curves is the least classical energy at which the two states meet, with the carrier at its band's edge. Tunnelling or a crossing off the line can make a real activation energy far lower, and a repulsive centre's field adds to it. Marcus's is (released − λ)²/4λ, for the mean relaxation energy λ, where the two are within twofold. A capture is inverted if it releases more than the final charge's relaxation energy. Light's energies are vertical ones, between the level and that band's edge. They're given where they lie in the gap and both charges keep the carrier on the defect, and don't show that it glows. A width is at half height, for a Gaussian. It takes one vibration along the line for all those in the cell, and so is narrower than they would give wherever soft and stiff ones both take part. A cross-section is for direct capture by many phonons alone, into one final structure, and is the coefficient over √(3kT/m), with the density-of-states mass. It leaves out capture through excited or hydrogen-like states, other vibrations, Auger capture and light, so a real one can be far larger. The carrier is taken to be in its band, though many oxides trap holes by themselves. A host's atom between the sites, with an empty site beside it, has sometimes just swung aside by about 1 Å, with its bonds whole. A small v is a vacancy.", "notes_with_values_in_HSE06_unless_they_name_another_method": ["Some of these results are doubtful; see the notes after them."], "band_gap_eV": {"HSE06": 8.11, "DD-r²SCAN": 10.15, "HISS": 9.45, "r²SCAN": 7.15}, "level_above_valence_band_eV": {"HSE06": 2.66, "DD-r²SCAN": 3.86, "HISS": 3.36, "r²SCAN": 1.94}, "distance_between_the_minima_u½Å": {"HSE06": 1.59, "DD-r²SCAN": 1.63, "HISS": 1.62, "r²SCAN": 1.55}, "longest_move_of_an_atom_Å": {"HSE06": 0.13, "DD-r²SCAN": 0.13, "HISS": 0.13, "r²SCAN": 0.12}, "part_of_each_relaxation_energy_from_ions_beyond_the_cell_eV": 0.39, "states": [{"charge": 1, "net_spin_μB": 1, "structure_in_HSE06": "One N lies on a 4-fold site of O, with 4 Al at 1.91 to 2.03 Å. One Cl lies on a 4-fold site of O, with 4 Al at 2.14 to 2.32 Å, 1 N at 2.61 Å and 7 O at 2.68 to 2.77 Å. Those two atoms are 2.61 Å apart. Only an atom's twelve nearest neighbours are counted, and others may be as near as the last.", "relaxation_energy_eV": {"HSE06": 1.41, "DD-r²SCAN": 1.52, "HISS": 1.52, "r²SCAN": 1.33}, "phonon_energy_meV": {"HSE06": 57, "DD-r²SCAN": 59, "HISS": 59, "r²SCAN": 57}, "Huang_Rhys_factor": {"HSE06": 21.0, "DD-r²SCAN": 23.0, "HISS": 23.0, "r²SCAN": 20.0}}, {"charge": 0, "net_spin_μB": 0, "structure_in_HSE06": "One N lies on a 4-fold site of O, with 4 Al at 1.83 to 1.90 Å. One Cl lies on a 4-fold site of O, with 4 Al at 2.13 to 2.25 Å, 6 O at 2.65 to 2.74 Å and 1 N at 2.71 Å. Those two atoms are 2.71 Å apart.", "relaxation_energy_eV": {"HSE06": 1.43, "DD-r²SCAN": 1.52, "HISS": 1.52, "r²SCAN": 1.39}, "phonon_energy_meV": {"HSE06": 60, "DD-r²SCAN": 61, "HISS": 62, "r²SCAN": 60}, "Huang_Rhys_factor": {"HSE06": 21.0, "DD-r²SCAN": 22.0, "HISS": 22.0, "r²SCAN": 20.0}}], "electron_capture": {"reaction": "Cl_O–N_O(+1) + e⁻ → Cl_O–N_O(0)", "centre": "attractive", "energy_released_eV": {"HSE06": 5.45, "DD-r²SCAN": 6.29, "HISS": 6.09, "r²SCAN": 5.21}, "barrier_on_the_curves_eV": {"HSE06": "over 2.5", "DD-r²SCAN": "over 2.5", "HISS": "over 2.5", "r²SCAN": "over 2.5"}, "Marcus's_barrier_eV": {"HSE06": "over 2.5", "DD-r²SCAN": "over 2.5", "HISS": "over 2.5", "r²SCAN": "over 2.5"}, "emitted_light_eV": {"HSE06": 4.02, "DD-r²SCAN": 4.77, "HISS": 4.57, "r²SCAN": 3.82}, "its_width_at_0_K_eV": {"HSE06": 0.75, "DD-r²SCAN": 0.77, "HISS": 0.77, "r²SCAN": 0.74}, "absorbed_light_that_frees_the_carrier_eV": {"HSE06": 6.86, "DD-r²SCAN": 7.8, "HISS": 7.61, "r²SCAN": 6.54}, "doubts_on_the_cross_section": "In HSE06 the capture releases over three times its relaxation energy, where one vibration gives far too little, and other routes usually take over. An attractive centre often captures much faster through its hydrogen-like states.", "direct_multiphonon_cross_section_at_300_K_cm²": {"HSE06": "under 1e-24", "DD-r²SCAN": "under 1e-24", "HISS": "under 1e-24", "r²SCAN": "under 1e-24"}, "in_HSE06": {"coupling_eV_per_u½Å": 0.01, "coupling_taken_at": "Cl_O–N_O(0)", "Sommerfeld_factor_at_300_K": 10.0}}, "hole_capture": {"reaction": "Cl_O–N_O(0) + h⁺ → Cl_O–N_O(+1)", "centre": "neutral", "energy_released_eV": {"HSE06": 2.66, "DD-r²SCAN": 3.86, "HISS": 3.36, "r²SCAN": 1.94}, "barrier_rests_on_an_extended_curve_in": "r²SCAN", "barrier_on_the_curves_eV": {"r²SCAN": 0.08}, "Marcus's_barrier_eV": {"HSE06": 0.27, "DD-r²SCAN": 0.91, "HISS": 0.55, "r²SCAN": 0.06}, "emitted_light_eV": {"HSE06": 1.26, "DD-r²SCAN": 2.35, "HISS": 1.83, "r²SCAN": 0.61}, "its_width_at_0_K_eV": {"HSE06": 0.74, "DD-r²SCAN": 0.78, "HISS": 0.78}, "absorbed_light_that_frees_the_carrier_eV": {"HSE06": 4.09, "DD-r²SCAN": 5.38, "HISS": 4.88, "r²SCAN": 3.33}, "doubts_on_the_cross_section": "With the coupling at Cl_O–N_O(0) instead, HSE06 gives 3.7e-19 cm².", "direct_multiphonon_cross_section_at_300_K_cm²": {"HSE06": 8.8e-18, "DD-r²SCAN": 3.8e-22, "HISS": 1e-19, "r²SCAN": 4.6e-16}, "its_range_among_the_hybrids_in_decades": 4.4, "in_HSE06": {"coupling_eV_per_u½Å": 0.018, "coupling_taken_at": "Cl_O–N_O(+1)", "Sommerfeld_factor_at_300_K": 1.0, "coefficient_at_300_K_cm³_per_s": 7e-11, "cross_section_cm²": {"150 K": 8e-18, "450 K": 1.4e-17}, "its_activation_energy_near_300_K_eV": 0.02}}, "agreement_between_methods": {"the_level_lies": {"in the gap's lower half": "HSE06, DD-r²SCAN, HISS and r²SCAN"}, "the_lower_barrier_on_the_curves_is": {"the hole's": "HSE06, DD-r²SCAN, HISS and r²SCAN"}, "the_electron's_capture_is": {"inverted": "HSE06, DD-r²SCAN, HISS and r²SCAN"}, "the_hole's_capture_is": {"inverted": "HSE06, DD-r²SCAN, HISS and r²SCAN"}, "range_of_λ_among_the_hybrids_as_percent_of_its_mean": 7}, "atoms_in_HSE06": {"orbital_that_takes_the_carrier": "By Löwdin's projections at x = 0.5 and one k-point, which can make like atoms differ, it has 74% on N1 (mostly p), and 1% on the half of the atoms that is furthest from the defect.", "bonds_and_near_distances_that_change_most_Å_from_+1_to_0": ["Al4–N1 2.025 → 1.886", "Al3–N1 2.017 → 1.904", "O3–Al2 1.932 → 2.036", "Al1–O2 1.918 → 2.017", "Al7–Cl1 2.320 → 2.225", "O1–Al8 2.005 → 1.917"], "columns": "atom | place at x = 0, in Å from the defect's middle | move to x = 1, in Å | moments at x = 0 and 1, in μB | Bader charges likewise", "nearest_atoms": ["N1 | -0.75 -0.07 1.06 | 0.03 -0.05 0.01 | 0.70 0.00 | -1.72 -2.40", "Cl1 | 0.75 0.07 -1.06 | 0.07 -0.02 -0.09 | 0.06 0.00 | -0.90 -0.94", "Al1 | -2.42 0.10 0.15 | 0.07 -0.03 0.10 | 0.03 0.00 | 2.58 2.57", "Al2 | 0.03 1.47 1.91 | -0.03 -0.08 -0.08 | 0.03 0.00 | 2.58 2.57", "Al3 | 0.10 -1.30 2.42 | -0.08 0.04 -0.01 | 0.03 0.00 | 2.58 2.57", "Al4 | -0.22 -1.61 -0.15 | 0.02 0.09 0.06 | 0.03 0.00 | 2.56 2.56", "Al5 | -0.15 1.69 -2.15 | 0.00 0.00 0.01 | 0.00 0.00 | 2.57 2.57", "Al6 | 2.52 0.02 0.33 | -0.01 -0.01 -0.01 | 0.00 0.00 | 2.58 2.58", "Al7 | 2.52 0.11 -2.57 | 0.00 0.01 -0.02 | 0.01 0.00 | 2.58 2.58", "O1 | -1.60 -1.41 3.18 | -0.04 -0.05 0.07 | 0.04 0.00 | -1.71 -1.73", "O2 | -3.83 0.08 -1.15 | 0.01 0.01 0.02 | 0.00 0.00 | -1.73 -1.72", "O3 | 0.77 2.71 3.19 | -0.01 0.00 -0.01 | 0.00 0.00 | -1.73 -1.72", "Al8 | -2.35 -2.69 4.53 | -0.01 0.00 0.01 | 0.00 0.00 | 2.59 2.59"]}, "curves_in_HSE06": {"columns": "x | Q in u½Å | the cell's energy in eV above its own minimum, of Cl_O–N_O(+1) | of Cl_O–N_O(0). Brackets mark a point that the curve leaves out, as one charge's electrons are changing their state there or before it, and a dash one that wasn't obtained.", "points": ["-1.64 | -2.61 | 2.599 | 6.701", "-1.20 | -1.91 | 1.398 | 4.734", "-0.78 | -1.24 | 0.597 | 3.162", "-0.37 | -0.59 | 0.138 | 1.917", "0.00 | 0.00 | 0.000 | 1.034", "0.25 | 0.40 | 0.062 | 0.590", "0.50 | 0.79 | 0.250 | 0.266", "0.75 | 1.19 | 0.566 | 0.067", "1.00 | 1.59 | 1.011 | 0.000", "1.36 | 2.16 | 1.882 | 0.147", "1.73 | 2.74 | 3.005 | 0.609", "2.10 | 3.32 | (4.124) | 1.411", "2.47 | 3.92 | – | 2.612"]}, "host_crystal": {"primitive_cell_Å": ["-4.7596 0.0000 0.0000", "2.3798 -4.1219 0.0000", "-2.3798 1.3740 4.3321"], "supercell_matrix": [[-2, -3, -1], [0, 2, -1], [3, 0, -1]], "nearest_image_Å": 12.7, "means_over_directions_in_r²SCAN": {"optical_permittivity": 3.1, "static_permittivity": 10.1, "mean_longitudinal_optical_phonon_meV": 108}, "masses_of_one_band_and_valley_in_HSE06": {"electron": {"density_of_states": 0.38, "harmonic_mean": 0.38}, "hole": {"density_of_states": 2.1, "harmonic_mean": 0.9}}}, "notes_on_the_results": {"notes_with_values_in_HSE06_unless_they_name_another_method": ["This Cl_O–N_O(0) lies 0.04 eV above the lowest that was found at that charge. The level between the two charges' lowest states is at 2.63 eV from the valence band's edge."]}, "run_times": ["HSE06 relaxation and search for lower electronic states in our DFT code, 3 runs (190 atoms): 18 to 30 s each on one H100.", "HSE06 in our DFT code: both charges' relaxations, the points of both curves, and the searches for lower electronic states (190 atoms): 167 s on one H100.", "HSE06 relaxation of the perfect supercell, and band edges in the primitive cell, in our DFT code (190 atoms): 22 s on one H200.", "HSE06 electron–phonon couplings with the band edges in our DFT code (190 atoms): 104 s on one H100.", "DD-r²SCAN in our DFT code: both charges' relaxations, the points of both curves, and the searches for lower electronic states (190 atoms): 217 s on one H100.", "DD-r²SCAN relaxation of the perfect supercell, and band edges in the primitive cell, in our DFT code (190 atoms): 14 s on one H200.", "HISS in our DFT code: both charges' relaxations, the points of both curves, and the searches for lower electronic states (190 atoms): 267 s on one H100.", "HISS relaxation of the perfect supercell, and band edges in the primitive cell, in our DFT code (190 atoms): 28 s on one H200.", "r²SCAN in our DFT code: both charges' relaxations, the points of both curves, and the searches for lower electronic states (190 atoms): 534 s on 32 vCPUs (Intel Xeon 6975P-C).", "r²SCAN relaxation of the perfect supercell, and band edges in the primitive cell, in our DFT code (190 atoms): 12 s on 32 vCPUs (AMD EPYC)."]}